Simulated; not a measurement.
{"formula": "Mn3Fe", "space_group": "P4/mmm", "property": "magnetocrystalline anisotropy and orbital moments", "method": {"name": "r²SCAN with spin–orbit coupling, in the projected form, by second variation, summed by tetrahedra, without the spins' canting", "program": "dft", "known_error": "On 20 ferromagnetic metals in our tests, given their measured structures and orders, it had the measured easy direction for 16 and the anisotropy constant within a factor of two for 10, but another order can reverse its sign. r²SCAN has no unique form for spins that can tilt. On 60 random magnets with small cells, in the DFT code but with smearing, older PAW data and coarser k-meshes, the spin–orbit part in its multicollinear form, which we trust less, differed from the projected form's by a median of 21%, and had the other sign for 6."}, "notes": ["The remaining notes are on the crystal's structure and ground state.", "r²SCAN puts the magnetic metals Cr, Fe and Co too low in energy beside many of their compounds, so one that has been made can seem unstable, most of all where that element is among its competing phases.", "r²SCAN can give a metal moments that are too large, or that the real one lacks, and can choose the wrong order.", "r²SCAN's large moments on Mn made several metals' volumes over 5% too large in our tests."], "caution": "The crystal's structure or ground state is in some doubt; see the notes after the results.", "structure": {"cell": {"a": 3.827, "c": 3.574}, "sites": [["Mn", "1a", 0, 0, 0], ["Mn", "2e", 0, 0.5, 0.5], ["Fe", "1c", 0.5, 0.5, 0]], "relaxed_in": "r²SCAN", "starting_structure": "a calculated one from the Open Quantum Materials Database"}, "values": {"anisotropy_constant_MJ_per_m3": -1.72, "anisotropy_energy_meV_per_magnetic_atom": -0.14, "easy_plane_at_right_angles_to": "c", "direction_is_clear_of_the_k_point_error": true, "field_that_turns_it_out_of_the_plane_T": 3.9, "spin_magnetisation_T": 1.11, "orbital_moments_μB": {"spins along c": {"Mn2": 0.009, "Mn1": 0.005, "Fe": 0.034}, "spins along a": {"Mn2": 0.008, "Mn1": 0.007, "Fe": 0.046}}}, "ground_state": {"method": "r²SCAN", "program": "dft", "energy_above_hull_meV_per_atom": 49, "magnetic_order": "ferrimagnetic"}, "notes_on_the_results": {"notes": ["In the calculated order, spins are opposed in all of the Mn1–Mn2 pairs at 2.62 Å and in all of the Fe–Mn1 pairs at 2.71 Å. An element's sites are numbered as they come in the structure. The real crystal's pattern can be another.", "Spin–orbit coupling is added to the collinear state by second variation. In r²SCAN the spin moments within atomic spheres are Mn2 3.29, Mn1 −3.79, Fe 2.36 μB. The magnetic atoms are taken to be those of Mn2, Mn1 and Fe.", "The spins lie in the plane at right angles to c. Along c they cost 0.141 meV per magnetic atom more, so K = −1.72 MJ/m³, to within about 0.01 from the k-points and how they are summed.", "In meV per magnetic atom, the energy along a less that along c is made of −0.127 from spin–orbit coupling in second variation with smearing, −0.001 from removing the smearing and −0.013 from the dipolar fields between the atoms (without a sample's shape). Half the change in each element's spin–orbit energy is Mn +0.000, Fe −0.125. That splits what two elements cause together equally between them, and would add up to the first part if second order were exact.", "Orbital moments are means over a site's atoms, projected on orthogonalised (Löwdin) atomic orbitals, in second variation, and positive where parallel to the atom's spin.", "As a magnet it has no easy axis, and so no magnetic hardness.", "The dipolar part is summed over the spin density of the run without spin–orbit coupling. It leaves out each atom's field on itself, taking an atom to be all the points that lie nearest to it. With touching spheres as the atoms, it would be −0.014 meV per magnetic atom, in place of −0.013.", "In its projected form, r²SCAN sees the spin density only along the direction that is being tested, so a tilt of the spins away from that direction has no exchange field. Symmetry lets the spins cant when they lie along some of these directions. The projected form leaves out the energy of that canting, which can exceed the whole anisotropy, and reverse its sign.", "The finest k-mesh has 5,488 points. The directions' energies are summed on it by tetrahedra, which have no smearing but converge more slowly with the k-mesh. The density, the spin and orbital moments and the elements' shares have a Gaussian smearing of 0.1 eV. The PAW data and the cutoff, of 561 eV, are the defaults of the DFT code.", "The anisotropy is for 0 K, and includes the dipolar energy. We haven't tested the orbital moments against measurements. The anisotropy belongs to the distorted crystal, and can be quite different in space group Pm-3m, with which the relaxation began.", "The remaining notes are on the crystal's structure and ground state.", "The crystal's relaxation began in space group Pm-3m with 4 atoms in the primitive cell, and didn't keep that symmetry.", "A non-collinear magnetic order, of which none was calculated, is likely to be lower."]}, "run_times": {"this_property": ["r²SCAN single point (4 atoms, 686 k-points, spin-polarised): 11 s on 4 vCPUs (Intel Xeon).", "NumPy and SciPy, dipolar sum over the spin density: 2 s on 4 vCPUs (Intel Xeon).", "r²SCAN single point with force-theorem magnetic anisotropy, continued from the converged state (4 atoms, 686 k-points, 5,488-point k-mesh for the non-self-consistent bands, spin-polarised): 88 s on 4 vCPUs (Intel Xeon).", "Together these used 6.7 vCPU-minutes."]}}